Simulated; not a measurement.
{"formula": "CsK2Ho(PO4)2", "space_group": "P-3m1", "property": "large polarons", "method": {"name": "r²SCAN, by Fröhlich's model and Feynman's solution of it, from the band masses, the Born charges and the vibrations at Γ", "program": "our DFT code", "known_error": "In our tests on six simple semiconductors and halides, the electrons' coupling lay within 20% of the value that follows from measurements in five (listed by Devreese, arXiv:cond-mat/0004497) and was half of it in CuCl (whose measured phonon we took from memory), and holes, edges of d or f bands and compounds of Pb, Bi or Po weren't tested; none of those tests used our PAW files with 4f in the core."}, "notes": ["With 4f held in the core, the band edges are those of the other electrons, and the real crystal may have a 4f level between them.", "Masses are in electron masses, at the polar phonons' energy from each band edge, and α is the Fröhlich coupling. The model leaves out short-range forces, which can trap a carrier whatever its α.", "The remaining notes are on the crystal's structure and ground state.", "Ho is calculated as trivalent, with its 4f electrons held in the core, so their moment and levels are left out. Its PAW file is pslibrary's, regenerated with an added f projector that was set by agreement with VASP.", "The gap in r²SCAN is usually too narrow, but the 4f levels that are left out, above all Pr's and Tb's, can really lie inside a wide gap, and make the real one narrower still."], "values": {"electron_frohlich_coupling": 3.14, "electron_polaron_binding_meV": 156, "electron_polaron_mass_m_e": 0.92, "hole_frohlich_coupling": null, "hole_polaron_binding_meV": null, "hole_polaron_mass_m_e": null, "mean_longitudinal_polar_phonon_meV": 47}, "structure": {"cell": {"a": 5.651, "c": 7.955}, "sites": [["Cs", "1a", 0, 0, 0], ["K", "2d", "1/3", "2/3", 0.254], ["Ho", "1b", 0, 0, 0.5], ["P", "2d", "1/3", "2/3", 0.7313], ["O", "2d", "1/3", "2/3", 0.9214], ["O", "6i", 0.1849, 0.8151, 0.6624]], "relaxed_in": "r²SCAN", "starting_structure": "a measured one from the Crystallography Open Database"}, "ground_state": {"method": "r²SCAN", "program": "our DFT code", "energy_above_hull_meV_per_atom": 0, "magnetic_order_without_4f_moments": "none"}, "notes_on_the_results": {"notes": ["ε∞ is 2.69 and ε₀ is 8.45, and 1/ε∞ − 1/ε₀, as a mean over directions, is 0.253. The longitudinal polar modes that screen most lie between 19 and 140 meV. One mean stands for them only roughly.", "Electrons, at Γ: the conductivity mass is 0.47, and α uses ⟨√m⟩² = 0.47. Summed over the polar modes, α is 3.14, and with a mean phonon of 47 meV the length √(ħ/2mω) is 13.0 Å. The polaron is bound by 156 meV, and its mass is 0.92.", "Holes, at A: the conductivity mass is 4.5, and α uses ⟨√m⟩² = 4.6, over 2 bands. Summed over the polar modes, α is 9.79, and with a mean phonon of 48 meV the length √(ħ/2mω) is 4.2 Å. The polaron is bound by 622 meV, and its mass is 720. The bands' mixing, which is left out, would make the polaron heavier. By direction and band, the masses run from about 2.1 to 16 or more, so one mass stands for them only roughly. The polaron's binding and mass are unsure, since so strongly coupled a carrier may well trap itself and hop, which a large polaron's model doesn't describe. None of these numbers for the holes counts as a value, since in r²SCAN another valley at K, or a flat stretch of the band, lies within 0.05 eV of their edge, and the model leaves that out."]}, "run_times": {"this_property": ["Our DFT code, r²SCAN DFPT Γ-point phonons, permittivity and Born charges with their ground state (14 atoms, 48 k-points): 2.5 min on 16 vCPUs (AMD EPYC).", "Our DFT code, r²SCAN single point with band energies, 5 runs (14 atoms, 48 k-points): from 7 s (bands at 4 k-points) to 19 s (bands at 56 k-points) on 4 vCPUs (AMD EPYC), summing to 59 s.", "Together these used 43 vCPU-minutes."]}}